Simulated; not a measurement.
{"formula": "YMg2Cu3", "space_group": "P6_3/mmc", "property": "plasma frequency and Fermi velocity", "method": {"name": "r²SCAN", "program": "The DFT code and BoltzTraP2 26.3.1", "known_error": "In our tests on 28 metals, its plasma frequencies missed the measured ones by 13% in the median and were mostly too high, most of all in the magnets Fe and FeSn, at 1.7 and 2.6 times the measured."}, "notes": ["BoltzTraP2 interpolated the bands from 1288 irreducible k-points. The sums over the Fermi surface are at 300 K, without spin–orbit coupling. The plasma frequency is Drude's, unscreened. All electrons are taken to have one mean free path λ, which isn't calculated. Correlations that make electrons heavier are left out."], "values": {"plasma_frequency_eV": 4.68, "rms_fermi_velocity_1e5_m_per_s": 5.32, "resistivity_times_mean_free_path_1e-16_ohm_m2": 12.7, "lowest_plasma_frequency_eV": 4.25, "highest_plasma_frequency_eV": 5.43, "resistivity_times_mean_free_path_along_best_axis_1e-16_ohm_m2": 10.3, "resistivity_times_mean_free_path_along_worst_axis_1e-16_ohm_m2": 14.4}, "structure": {"cell": {"a": 4.481, "c": 12.132}, "sites": [["Y", "2b", 0, 0, 0.25], ["Mg", "4f", "1/3", "2/3", 0.0713], ["Cu", "2a", 0, 0, 0], ["Cu", "4f", "1/3", "2/3", 0.6444]], "relaxed_in": "r²SCAN", "starting_structure": "a calculated one from the Alexandria database"}, "ground_state": {"method": "r²SCAN", "program": "dft", "energy_above_hull_meV_per_atom": 64, "magnetic_order": "none"}, "notes_on_the_results": {"notes": ["The plasma frequency is 4.25 eV in the ab plane and 5.43 along c, with a root mean square of 4.68. On their own k-mesh, these sums have 0.52 states per eV and atom at the Fermi level.", "The resistivity times λ is 14.4 × 10⁻¹⁶ Ω m² in the ab plane and 10.3 along c, with a harmonic mean of 12.7."]}, "run_times": {"this_property": ["r²SCAN single point with band energies (12 atoms, 324 k-points, bands at 48 k-points): 29 s on 4 vCPUs (Intel Xeon).", "r²SCAN single point with band energies, 9 runs (12 atoms, 324 k-points): from 9 s (bands at 108 k-points) to 35 s (bands at 510 k-points) on 16 vCPUs (Intel Xeon), summing to 3.5 min.", "BoltzTraP2, band interpolation and Boltzmann transport, 5 runs (12 atoms): from 5 s (8 bands, 48 irreducible k-points) to 17 s (9 bands, 1,288 irreducible k-points) on 4 vCPUs (AMD EPYC), summing to 40 s.", "Together these used 61 vCPU-minutes."]}}